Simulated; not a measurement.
{"formula": "CaHf2WO8", "space_group": "Cmmm", "property": "infrared spectrum", "method": {"name": "r²SCAN, from the harmonic vibrations at Γ and the Born charges", "program": "dft", "known_error": "In our tests of r²SCAN on 200 measured infrared and Raman lines of 41 crystals, half of the frequencies were within 1.6% and nine in ten within 7%, soft ones worst, but no intensity was compared with a measurement."}, "notes": ["By symmetry, the optical modes are 5Ag + 3B1g + 3B2g + 4B3g, seen in Raman spectra alone; 6B1u + 5B2u + 6B3u, seen in infrared spectra alone; and Au, seen in neither.", "Only a few kinds of bond are examined in naming a mode's motion, so it may also stretch others.", "The lines are at their harmonic, transverse frequencies. Stability away from Γ wasn't calculated. Intensities are areas, averaged over directions and for a mole of the formula as it's written. A relative one has the largest as 100, and is null where symmetry forbids the line. Brackets give the direction of the field that is absorbed. Only the main shares of the kinetic energy are given.", "The values leave out spin–orbit coupling.", "The remaining notes are on the crystal's structure and ground state.", "The gap in r²SCAN is typically 20 to 30% too narrow, by our tests."], "caution": "Some of these results are doubtful; see the notes after them.", "values": {"infrared_active_lines": 17, "strongest_line_cm-1": 208, "its_intensity_km_per_mol": 2910, "total_intensity_km_per_mol": 17706, "highest_polar_longitudinal_frequency_cm-1": 811, "lines": [{"frequency_cm-1": 85, "symmetry": "B3g", "relative_intensity": null, "raman_active": true, "kinetic_energy": "Hf 99%"}, {"frequency_cm-1": 113, "symmetry": "B1g", "relative_intensity": null, "raman_active": true, "kinetic_energy": "O 100%"}, {"frequency_cm-1": 114, "symmetry": "B1u (∥ c)", "relative_intensity": 3, "raman_active": false, "kinetic_energy": "Hf 44%, W 36%"}, {"frequency_cm-1": 116, "symmetry": "B3u (∥ a)", "relative_intensity": 0, "raman_active": false, "kinetic_energy": "Ca 75%"}, {"frequency_cm-1": 122, "symmetry": "B2u (∥ b)", "relative_intensity": 79, "raman_active": false, "kinetic_energy": "O 77%, Hf 23%"}, {"frequency_cm-1": 137, "symmetry": "B2g", "relative_intensity": null, "raman_active": true, "kinetic_energy": "Hf 95%"}, {"frequency_cm-1": 184, "symmetry": "B2u (∥ b)", "relative_intensity": 20, "raman_active": false, "kinetic_energy": "W 69%"}, {"frequency_cm-1": 208, "symmetry": "B3u (∥ a)", "relative_intensity": 100, "raman_active": false, "kinetic_energy": "O 74%, Hf 25%"}, {"frequency_cm-1": 227, "symmetry": "B1g", "relative_intensity": null, "raman_active": true, "kinetic_energy": "O 100%"}, {"frequency_cm-1": 229, "symmetry": "B3u (∥ a)", "relative_intensity": 0, "raman_active": false, "kinetic_energy": "W 44%, O 37%, Hf 18%"}, {"frequency_cm-1": 242, "symmetry": "Ag", "relative_intensity": null, "raman_active": true, "kinetic_energy": "Hf 98%"}, {"frequency_cm-1": 265, "symmetry": "B3g", "relative_intensity": null, "raman_active": true, "kinetic_energy": "O 100%"}, {"frequency_cm-1": 265, "symmetry": "Au", "relative_intensity": null, "raman_active": false, "kinetic_energy": "O 100%"}, {"frequency_cm-1": 293, "symmetry": "B1u (∥ c)", "relative_intensity": 77, "raman_active": false, "kinetic_energy": "Ca 50%, O 47%", "motion": "stretches Hf–O"}, {"frequency_cm-1": 300, "symmetry": "B2u (∥ b)", "relative_intensity": 6, "raman_active": false, "kinetic_energy": "Ca 74%, Hf 16%"}, {"frequency_cm-1": 321, "symmetry": "B3u (∥ a)", "relative_intensity": 18, "raman_active": false, "kinetic_energy": "O 67%"}, {"frequency_cm-1": 348, "symmetry": "B1u (∥ c)", "relative_intensity": 45, "raman_active": false, "kinetic_energy": "O 41%, Ca 30%, W 28%"}, {"frequency_cm-1": 385, "symmetry": "B2g", "relative_intensity": null, "raman_active": true, "kinetic_energy": "O 95%"}, {"frequency_cm-1": 398, "symmetry": "B3g", "relative_intensity": null, "raman_active": true, "kinetic_energy": "O 100%", "motion": "stretches Hf–O"}, {"frequency_cm-1": 406, "symmetry": "B1u (∥ c)", "relative_intensity": 26, "raman_active": false, "kinetic_energy": "O 89%"}, {"frequency_cm-1": 433, "symmetry": "B3u (∥ a)", "relative_intensity": 22, "raman_active": false, "kinetic_energy": "O 94%"}, {"frequency_cm-1": 435, "symmetry": "B1g", "relative_intensity": null, "raman_active": true, "kinetic_energy": "O 100%"}, {"frequency_cm-1": 460, "symmetry": "B2u (∥ b)", "relative_intensity": 59, "raman_active": false, "kinetic_energy": "O 99%", "motion": "stretches W–O and Hf–O"}, {"frequency_cm-1": 476, "symmetry": "B3g", "relative_intensity": null, "raman_active": true, "kinetic_energy": "O 99%", "motion": "stretches Hf–O"}, {"frequency_cm-1": 520, "symmetry": "Ag", "relative_intensity": null, "raman_active": true, "kinetic_energy": "O 100%"}, {"frequency_cm-1": 536, "symmetry": "B3u (∥ a)", "relative_intensity": 97, "raman_active": false, "kinetic_energy": "O 95%", "motion": "stretches W–O"}, {"frequency_cm-1": 555, "symmetry": "Ag", "relative_intensity": null, "raman_active": true, "kinetic_energy": "O 99%", "motion": "stretches W–O and Hf–O"}, {"frequency_cm-1": 561, "symmetry": "B1u (∥ c)", "relative_intensity": 35, "raman_active": false, "kinetic_energy": "O 98%", "motion": "stretches Hf–O"}, {"frequency_cm-1": 565, "symmetry": "B2u (∥ b)", "relative_intensity": 14, "raman_active": false, "kinetic_energy": "O 90%", "motion": "stretches Hf–O"}, {"frequency_cm-1": 607, "symmetry": "B2g", "relative_intensity": null, "raman_active": true, "kinetic_energy": "O 100%", "motion": "stretches W–O and Hf–O"}, {"frequency_cm-1": 740, "symmetry": "Ag", "relative_intensity": null, "raman_active": true, "kinetic_energy": "O 99%", "motion": "stretches Hf–O"}, {"frequency_cm-1": 740, "symmetry": "B1u (∥ c)", "relative_intensity": 7, "raman_active": false, "kinetic_energy": "O 97%", "motion": "stretches Hf–O and W–O"}, {"frequency_cm-1": 879, "symmetry": "Ag", "relative_intensity": null, "raman_active": true, "kinetic_energy": "O 100%", "motion": "stretches W–O and Hf–O"}]}, "structure": {"cell": {"a": 6.773, "b": 6.878, "c": 6.507}, "sites": [["Ca", "2a", 0, 0, 0], ["Hf", "4l", 0, 0.5, 0.2454], ["W", "2d", 0, 0, 0.5], ["O", "4i", 0, 0.3197, 0], ["O", "4j", 0, 0.2875, 0.5], ["O", "8o", 0.1965, 0, 0.2913]], "relaxed_in": "r²SCAN", "starting_structure": "a calculated one from the Alexandria database"}, "ground_state": {"method": "r²SCAN", "program": "dft", "energy_above_hull_meV_per_atom": 117, "magnetic_order": "none"}, "notes_on_the_results": {"notes": ["The second strongest line, at 536 cm⁻¹, is 97% as strong as the strongest, so a small error could make them change places.", "The Born charges, as means over directions and each element's atoms, are 2.59 for Ca, 5.78 for Hf, 8.12 for W and −2.78 for O. A line's dipole needn't follow from the mean Born charges, since their principal values run from 1.79 to 3.15 for Ca and from −5.35 to −1.27 for O."]}, "run_times": {"this_property": ["r²SCAN DFPT Γ-point phonons, permittivity and Born charges with their ground state (12 atoms, 72 k-points, further k-points of its own for the field's response): 39 s on 16 vCPUs (Intel Xeon)."]}}